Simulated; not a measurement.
{"formula": "CuZn5", "space_group": "P-62m", "property": "Bader charges", "method": {"name": "r²SCAN, with Bader's analysis of the density", "program": "our DFT code", "known_error": "In our tests on over 100 crystals, our DFT code's and VASP's mean charges of an element differed by 0.01 e in the median, and by about 0.3 e at most, in perchlorates, where our DFT code's match a calculation with all the electrons."}, "notes": ["A Bader charge is not an oxidation state: in a salt it's usually smaller, and in an alloy it also counts how the atoms share the space.", "Our own script averages the atoms' charges, and gives any maximum of the density on a bond between two like atoms of a non-metal or metalloid to those atoms.", "Electrons between the atoms, as in an electride, count as an atom's unless the density has a maximum there."], "structure": {"cell": {"a": 4.691, "c": 4.221}, "sites": [["Cu", "1a", 0, 0, 0], ["Zn", "2c", "1/3", "2/3", 0], ["Zn", "3g", 0.3263, 0, 0.5]], "relaxed_in": "r²SCAN", "starting_structure": "a calculated one from the Open Quantum Materials Database"}, "values": {"mean_charges_e": {"Cu": -0.21, "Zn": 0.04}, "mean_basin_volumes_Å3": {"Cu": 13.4, "Zn": 13.4}}, "ground_state": {"method": "r²SCAN", "program": "our DFT code", "energy_above_hull_meV_per_atom": 0, "magnetic_order": "none"}, "run_times": {"this_property": ["Our DFT code, r²SCAN single point with Bader charges (6 atoms, 1,452 k-points): 19 s on 4 vCPUs (AMD EPYC)."]}}